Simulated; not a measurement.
{"formula": "LiPtIO6", "space_group": "P-31c", "property": "refractive index and optical absorption", "method": {"name": "r²SCAN by independent particles, moved to HSE06's gap, without excitons, local fields, phonons or spin–orbit coupling", "program": "dft", "known_error": "In our tests on 54 crystals with direct gaps over 1.2 eV, it missed the refractive index measured below the gap by 3% on average, while Abbe numbers were about a quarter too high, and absorption near the edge was often only half the measured."}, "notes": ["If p, d or f levels of Pt and I form a band edge, spin–orbit coupling mixes them, which can brighten a weak or forbidden transition, though not one that parity forbids.", "If this gap lies between the filled and the empty d levels of Pt, excitations within that shell can absorb light far below it.", "The onsets share the error of HSE06's gap. We have no test on such crystals, and in our tests on nine compounds of Pd, Pt or Ir without moments, none an oxide, fluoride or chloride, HSE06 missed the measured gap by 0.3 eV on average, either way.", "Coordinates of k are in the reciprocal axes of the conventional cell.", "The remaining notes are on the crystal's structure and ground state.", "In our tests on compounds of Rh, Ir, Pd, Pt or Au with oxygen or a halogen, the gap in r²SCAN was typically 30 to 50% narrower than HSE06's, which may itself be too wide."], "values": {"refractive_index_at_long_wavelengths": 2.15, "electronic_permittivity": 4.61, "refractive_index_at_589_nm": 2.22, "refractive_index_at_589_nm_by_polarisation": {"across c": 2.32, "along c": 2.0}, "birefringence_at_long_wavelengths": 0.275, "birefringence_at_589_nm": 0.315, "abbe_number": 22, "onset_of_direct_absorption_at_1_per_μm_eV": 3.95, "onset_above_band_gap_eV": 0.15, "onset_of_direct_absorption_at_10_per_μm_eV": 4.36, "direct_absorption_at_589_nm_per_μm": 0, "efficiency_of_an_ideal_solar_cell_0.5_μm_thick_by_direct_absorption_percent": 0.1}, "structure": {"cell": {"a": 5.131, "c": 9.262}, "sites": [["Li", "2b", 0, 0, 0], ["Pt", "2c", "1/3", "2/3", 0.25], ["I", "2d", "2/3", "1/3", 0.25], ["O", "12i", 0.0142, 0.3647, 0.6367]], "relaxed_in": "r²SCAN", "starting_structure": "a calculated one from the Alexandria database"}, "ground_state": {"method": "r²SCAN", "program": "dft", "energy_above_hull_meV_per_atom": 19, "magnetic_order": "none"}, "notes_on_the_results": {"notes": ["Every transition is moved up by 1.31 eV, which makes the least direct gap 3.83 eV, as in HSE06. The band gap in HSE06 is 3.80 eV, and without phonons nothing is absorbed between the two.", "The transition across r²SCAN's least direct gap, at a point near k = (0.24, 0.24, 0.36), is weak: its Kane energy 2|p|²/m is 0.02 eV, as a mean over polarisations (0.03 across c and 0.01 along c). No transition at that point up to 3.0 eV higher has a mean Kane energy of 1 eV.", "The polarisations' onsets lie close together: their spread, from where one reaches 1 per μm to where all do, is 0.08 eV.", "Up to 11 eV, the mean ε₂, smoothed by 0.1 eV, has peaks of 4.5 at 4.8 eV and 6.8 at 7.3 eV."]}, "run_times": {"this_property": ["HSE06 single point with band energies (18 atoms, 48 k-points, bands at 5 k-points): 32 s on 16 vCPUs (Intel Xeon).", "r²SCAN single point with independent-particle optics (18 atoms, 75 k-points, 133 bands, k·p interpolation between the k-points): 55 s on 4 vCPUs (Intel Xeon).", "r²SCAN single point with independent-particle optics (18 atoms, 75 k-points, 1 k-point for the optics, 38 empty bands): 19 s on 4 vCPUs (Intel Xeon).", "Together these used 13 vCPU-minutes."]}}